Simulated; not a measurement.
{"material": "P6₃/mmc Mo₂GaC(0001) on Im-3m Nb(111)", "family": "joints between two conductors", "design": {"substrate": "Nb", "film": "Mo2GaC", "fit": 1}, "method": "One abrupt interface between two stoichiometric slabs in vacuum, at 0 K, with the film strained to the substrate. Indices are on the axes of each space group's standard setting. Each crystal was relaxed beforehand in r²SCAN+rVV10 in VASP. The learned potential PET-MAD ranked its faces and endings, and with D3 chose the arrangement, and but for magnetic metals and some other magnets set the film's thinning and inner displacements and each slab's far face, which DFT holds as they are. r²SCAN+rVV10 in our DFT code (PAW, 480 eV, dipole correction) relaxed up to 6 Å on each side of the interface, and the same atoms of each slab alone, for up to three pairs of endings. The values are those of the pair with the highest work of separation less the cost of its two cuts, which is the potential's less what the bare slabs gain in DFT.", "check_against_measurements": {"summary": "The works were compared with published values for 30 pairs. The 6 pairs of solid elements, whose values rest on estimated surface energies, were 0.27 J/m² off (root mean square), but the 24 of a metal on a carbide, nitride or boride, mostly measured as liquid drops and then raised by 28% (the median by which the solid metals' calculated surface energies exceed their liquids' measured surface tensions), were 1.3 J/m² too high on average, and their differences hardly beat predicting none (1.15 against 1.26 J/m²). The work functions of 41 faces, nearly all of elements, were 0.31 eV off, and 0.11 eV too low on average. Works between other compounds, and the distance, are unchecked. About a fifth of the library was added after this comparison: most of its magnets, ordered alloys and semimetals, every crystal of over 24 atoms, and those with Pr, Nd or a noble gas.", "properties": {"work of separation": {"bar": "missed, with an error in a change of 1.18 J/m², against a bar of 0.45 and 1.44 for predicting no change", "least_change_taken_as_resolved": "1.45 J/m²"}, "contact potential": {"bar": "missed, with an error in a change of 0.41 eV, against a bar of 0.30 and 0.82 for predicting no change", "least_change_taken_as_resolved": "0.45 eV"}}}, "warnings": ["Nothing tests how far the two crystals would react in time, or whether this interface could be grown. Other faces, endings or oxygen contents can give very different values."], "substrate": {"formula": "Nb", "space_group": "Im-3m", "lattice_lengths_A": [3.294, 3.294, 3.294], "face": "(111)", "cells_in_the_ending": 1, "outer_planes_before_relaxing": "Nb, Nb at 1.0 Å, Nb at 1.9 Å, Nb at 2.9 Å", "bare_work_function_eV": 3.93}, "film": {"formula": "Mo2GaC", "space_group": "P6_3/mmc", "lattice_lengths_A": [3.046, 3.046, 13.104], "face": "(0001)", "cells_in_the_ending": 1, "outer_planes_before_relaxing": "Mo, C at 1.2 Å, Mo at 2.3 Å", "on_the_relaxed_bare_face": "each element's outermost atom lies at a depth of 0.0 Å for Mo, 1.1 Å for C and 4.4 Å for Ga", "note": "The lattice lengths are the unstrained crystal's, and the bare levels the strained film's.", "bare_work_function_eV": 4.75}, "fit": "7 cells of Mo₂GaC(0001) on 3 of Nb(111), with [1-540] along [1-21], in 56.4 Å² and 95 atoms; the film is strained by +0.1% and +0.1% in the plane and −0.2% along its normal", "values": {"work_of_separation_J_per_m2": 4.55, "shortest_distance_across_A": 2.64, "contact_potential_eV": 0.81}, "standard_errors": {}, "definitions": {"work_of_separation_J_per_m2": "The energy to part the interface into two relaxed slabs, with the film still strained.", "shortest_distance_across_A": "The shortest distance between an atom of the substrate and one of the film.", "contact_potential_eV": "The film's work function less the substrate's, on the bare faces that join."}, "search": ["the learned potential PET-MAD, with D3's dispersion, relaxed 32 placings of 2 pairs of endings, and has a work of separation of 5.37 J/m² for this one", "Mo₂GaC ends, before relaxing and in one cell of its face, in Mo, C at 1.2 Å, Mo at 2.3 Å"], "other_endings": ["in the same DFT with Mo₂GaC ending in Ga, Mo at 2.1 Å, which ranks 0.55 J/m² behind: contact potential +0.72 eV and work of separation 4.02 J/m², with a bare work function of 4.65 eV for Mo₂GaC and Ga–Nb nearest across (its joined cell's furthest atom, of Ga, moved 1.18 Å)"], "bonding": "shortest distance across 2.64 Å (Mo–Nb, the film's atom first); contacts within 1.17 times their covalent radii and 0.7 Å of both atoms' shortest: Mo–Nb 33.7 per nm² at 2.64–3.45 Å", "structure": {"cell_A": [[0.0, 8.069, 0.0], [-6.988, -4.035, 0.0], [0.0, 0.0, 38.4]], "symbols": "Nb Nb Nb Nb Nb Nb Nb Nb Nb Nb Nb Nb Nb Nb Nb Nb Nb Nb Nb Nb Nb Nb Nb Nb Nb Nb Nb Nb Nb Nb Nb Nb Nb Nb Nb Nb Nb Nb Nb Ga Mo C Mo Ga Mo C Mo Ga Mo C Mo Ga Mo C Mo Ga Mo C Mo Ga Mo C Mo Ga Mo C Mo Ga Mo C Mo Ga Mo C Mo Ga Mo C Mo Ga Mo C Mo Ga Mo C Mo Ga Mo C Mo Ga Mo C Mo", "substrate_atoms": 39, "positions_from_the_learned_potential_A": [[-4.66, 0.0, 7.29], [-2.33, 1.35, 7.98], [-4.66, 2.69, 8.79], [-4.66, 0.0, 9.86], [-2.33, 1.35, 10.77], [-4.66, 2.69, 11.73], [-4.66, -0.0, 12.67], [-2.33, 1.35, 13.66], [-4.65, 2.67, 14.61], [-4.64, 0.08, 15.47], [-2.32, 1.35, 16.85], [-4.66, 2.42, 17.61], [-4.69, -0.68, 18.03], [-0.0, 0.0, 7.29], [-4.66, -2.69, 7.98], [-6.99, -1.34, 8.79], [-0.0, 0.0, 9.86], [-4.66, -2.69, 10.77], [-0.0, 2.69, 11.73], [0.0, 0.0, 12.67], [-4.66, 5.38, 13.55], [-0.02, 2.7, 14.61], [-0.07, -0.02, 15.47], [-4.65, 5.38, 16.18], [-0.23, 2.84, 17.61], [-6.37, 4.34, 18.03], [-2.33, 4.04, 7.29], [-6.99, 1.35, 7.98], [-2.33, 6.72, 8.79], [-2.33, 4.04, 9.86], [-0.0, 5.38, 10.77], [-2.33, -1.34, 11.73], [-2.33, 4.03, 12.67], [-6.99, 1.34, 13.62], [-2.31, -1.33, 14.61], [-2.27, 3.98, 15.47], [-6.98, 1.35, 16.61], [-2.08, 6.86, 17.61], [-2.88, 4.41, 18.03], [-0.32, 3.65, 31.11], [-1.99, 3.07, 29.03], [-1.66, 4.8, 27.87], [-0.32, 3.65, 26.69], [-1.99, 3.07, 24.59], [-0.32, 3.68, 22.46], [-1.57, 4.8, 21.21], [-1.97, 3.03, 20.14], [-2.32, 1.34, 31.11], [-3.98, 0.77, 29.03], [-3.65, 2.49, 27.87], [-2.32, 1.34, 26.69], [-3.99, 0.76, 24.59], [-2.32, 1.34, 22.53], [-3.63, 2.5, 21.36], [-3.95, 0.8, 20.14], [-6.31, -3.27, 31.11], [-0.99, 0.19, 29.03], [-0.66, 1.92, 27.87], [-6.31, -3.27, 26.69], [-0.99, 0.19, 24.59], [-6.34, -3.32, 22.5], [-0.67, 1.9, 21.36], [-1.03, 0.2, 20.14], [-4.32, -0.97, 31.11], [-5.98, -1.54, 29.03], [-5.65, 0.19, 27.87], [-4.32, -0.96, 26.69], [-5.98, -1.54, 24.59], [-4.35, -0.92, 22.5], [-5.69, 0.26, 21.21], [-6.0, -1.56, 20.23], [-1.32, 6.53, 31.11], [-2.98, 5.95, 29.03], [-2.66, -0.39, 27.87], [-1.32, 6.53, 26.69], [-2.99, 5.95, 24.59], [-1.29, 6.51, 22.47], [-2.66, -0.37, 21.36], [-3.0, 5.98, 20.23], [-5.32, 1.92, 31.11], [-6.98, 1.34, 29.03], [-6.65, 3.07, 27.87], [-5.32, 1.92, 26.69], [-6.98, 1.34, 24.59], [-5.35, 1.91, 22.46], [-6.69, 3.0, 21.21], [-6.97, 1.34, 19.8], [-3.32, 4.22, 31.11], [-4.98, 3.65, 29.03], [-4.65, 5.38, 27.87], [-3.32, 4.22, 26.69], [-4.98, 3.64, 24.59], [-3.26, 4.23, 22.5], [-4.65, 5.38, 21.39], [-4.96, 3.65, 20.23]], "relaxed_positions_A": [[-4.66, 0.0, 7.29], [-2.33, 1.35, 7.98], [-4.66, 2.69, 8.79], [-4.66, 0.0, 9.86], [-2.33, 1.35, 10.77], [-4.66, 2.69, 11.73], [-4.66, 0.0, 12.67], [-2.32, 1.32, 13.61], [-4.65, 2.64, 14.6], [-4.62, 0.08, 15.48], [-2.29, 1.35, 16.83], [-4.68, 2.38, 17.59], [-4.62, -0.69, 18.06], [-0.0, 0.0, 7.29], [-4.66, -2.69, 7.98], [-6.99, -1.34, 8.79], [-0.0, 0.0, 9.86], [-4.66, -2.69, 10.77], [-0.0, 2.69, 11.73], [0.0, 0.0, 12.67], [-4.64, 5.36, 13.56], [-0.03, 2.7, 14.6], [-0.08, -0.04, 15.48], [-4.65, 5.38, 16.18], [-0.21, 2.88, 17.59], [-6.36, 4.4, 18.08], [-2.33, 4.04, 7.29], [-6.99, 1.35, 7.98], [-2.33, 6.72, 8.79], [-2.33, 4.04, 9.86], [-0.0, 5.38, 10.77], [-2.33, -1.34, 11.73], [-2.33, 4.03, 12.67], [-6.97, 1.34, 13.6], [-2.28, -1.35, 14.62], [-2.27, 3.95, 15.46], [-6.98, 1.33, 16.56], [-2.01, 6.86, 17.64], [-2.9, 4.37, 18.05], [-0.32, 3.64, 31.13], [-1.98, 3.07, 29.04], [-1.65, 4.8, 27.88], [-0.32, 3.65, 26.7], [-1.98, 3.07, 24.61], [-0.3, 3.7, 22.47], [-1.59, 4.8, 21.25], [-1.99, 3.04, 20.16], [-2.32, 1.34, 31.13], [-3.98, 0.76, 29.04], [-3.65, 2.49, 27.88], [-2.32, 1.34, 26.7], [-3.98, 0.76, 24.61], [-2.3, 1.35, 22.56], [-3.62, 2.48, 21.38], [-3.94, 0.77, 20.15], [-6.31, -3.27, 31.13], [-0.98, 0.19, 29.04], [-0.65, 1.92, 27.88], [-6.31, -3.27, 26.7], [-0.99, 0.18, 24.61], [-6.32, -3.28, 22.53], [-0.67, 1.92, 21.38], [-1.0, 0.21, 20.17], [-4.31, -0.97, 31.13], [-5.98, -1.54, 29.04], [-5.65, 0.19, 27.88], [-4.31, -0.97, 26.7], [-5.98, -1.55, 24.61], [-4.31, -0.93, 22.53], [-5.65, 0.24, 21.25], [-5.99, -1.57, 20.25], [-1.32, 6.53, 31.13], [-2.98, 5.95, 29.04], [-2.65, -0.39, 27.88], [-1.32, 6.53, 26.7], [-2.98, 5.95, 24.61], [-1.27, 6.51, 22.47], [-2.64, -0.36, 21.38], [-2.99, 5.98, 20.25], [-5.31, 1.91, 31.13], [-6.97, 1.34, 29.04], [-6.64, 3.07, 27.88], [-5.31, 1.92, 26.7], [-6.98, 1.34, 24.61], [-5.33, 1.91, 22.48], [-6.66, 3.03, 21.26], [-6.97, 1.34, 19.95], [-3.32, 4.22, 31.13], [-4.98, 3.65, 29.04], [-4.65, 5.37, 27.88], [-3.32, 4.22, 26.7], [-4.98, 3.64, 24.61], [-3.27, 4.23, 22.53], [-4.64, 5.38, 21.4], [-4.93, 3.64, 20.25]], "largest_force_eV_per_A": 0.048}, "run_times": ["structure search with the learned potential PET-MAD and D3 (95 atoms): 141 s on 16 vCPUs (Intel Xeon).", "r²SCAN+rVV10 relaxation of a slab in our DFT code, 5 runs (39 to 95 atoms): 60 to 346 s each on 16 vCPUs (Intel Xeon).", "r²SCAN+rVV10 single point of a slab in our DFT code, 2 runs (95 atoms): 137 to 138 s each on 60 vCPUs (Intel Xeon).", "r²SCAN+rVV10 single point of a slab in our DFT code, 3 runs (39 to 56 atoms): 88 to 166 s each on 16 vCPUs (Intel Xeon)."]}